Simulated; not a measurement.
{"formula": "ErMo6S8", "space_group": "R-3", "property": "relaxed structure and formation energy", "method": {"name": "r²SCAN", "program": "our DFT code", "known_error": "On compounds of trivalent lanthanides with 4f in the core in our tests, it missed measured volumes by 1.5% and five formation enthalpies by 0.1 eV per atom on average. Its competing phases and elements may have used one too. Put on one zero, their energies agreed within 0.13 meV per atom in nine of ten, but about one magnetic run in fifty ended in another state."}, "notes": ["A learned potential took the relaxation's first steps, and DFT finished it. No distortion of lower symmetry was looked for, except any that an order of spins or orbitals brings, so the crystal may be unstable against one.", "The hull is built from a list of measured and predicted phases of these elements, in the same method. Most of those were relaxed by a learned potential and then loosely by DFT, which in a few left the potential's cell as it was.", "The states at the Fermi level are averaged over about 0.1 eV.", "A label such as S1 counts that element's sites, in the structure's order.", "Our list of phases has no other structure of this formula, so none was compared.", "Er is calculated as trivalent, with its 4f electrons held in the core, so their moment and levels are left out. Its PAW file is pslibrary's, regenerated with an added f projector that was set by agreement with VASP.", "Holding 4f in the core leaves false steps in formation energy from one lanthanide to the next. The energy above the hull mostly cancels these steps. A frozen 4f shell overstates the lanthanides' contraction. In our r²SCAN tests against measured cells, insulators' volumes were typically 2% too large with Pr or Nd and 1 to 2% too small with Dy to Tm, against 0.5% too large with Y, La or Lu."], "values": {"formation_energy_eV_per_atom": -1.056, "energy_above_hull_meV_per_atom": 0, "band_gap_eV": 0.0, "states_at_fermi_level_per_eV_per_atom": 0.37, "unenhanced_sommerfeld_coefficient_mJ_per_K2_per_mol_of_atoms": 0.87, "density_g_per_cm3": 6.13, "volume_Å3_per_atom": 18.05, "magnetic_order_without_4f_moments": "none", "dimensions_of_bonding": 3, "is_polar": false, "nearest_neighbours_Å": {"Mo–S": 2.41, "Er–S": 2.67}, "neighbours": {"Er": "8 S (2 at 2.67 and 6 at 2.98 Å) [ErS₈ cube]", "Mo": "5 S at 2.41 to 2.59 Å and 5 Mo (2 at 2.65, 2 at 2.69 and 1 at 3.19 Å)", "S1": "3 Mo at 2.41 Å and 1 Er at 2.67 Å", "S2": "4 Mo at 2.44 to 2.59 Å and 1 Er at 2.98 Å"}, "lowest_mixture_of_other_formulas": [{"formula": "MoS2", "space_group": "P6_3/mmc", "share_of_atoms": 0.65, "formation_energy_eV_per_atom": -0.977, "structure_is_from": "the Materials Project"}, {"formula": "Mo", "share_of_atoms": 0.183}, {"formula": "Er2S3", "space_group": "Ia-3", "share_of_atoms": 0.167, "formation_energy_eV_per_atom": -2.407, "structure_is_by_analogy": true}], "energy_above_that_mixture_meV_per_atom": -19}, "measured": ["Measured: band gap 0 eV (Chevrel, a metal, no gap)."], "structure": {"cell": {"a": 9.119, "c": 11.277}, "sites": [["Er", "3a", 0, 0, 0], ["Mo", "18f", 0.0183, 0.1759, 0.402], ["S", "6c", 0, 0, 0.237], ["S", "18f", 0.003, 0.6216, 0.7487]], "relaxed_in": "r²SCAN", "before_relaxation": {"source": "a calculated one from the Materials Project", "space_group": "R-3", "cell": {"a": 9.117, "c": 11.275}, "sites": [["Er", "3a", 0, 0, 0], ["Mo", "18f", 0.0183, 0.1761, 0.4018], ["S", "6c", 0, 0, 0.2371], ["S", "18f", 0.0032, 0.6217, 0.7489]]}}, "notes_on_the_results": {"notes": ["The formation energy is relative to hcp Er (taken without spin, though weak 5d moments would lower it by about 20 meV per atom), bcc Mo and orthorhombic S₈.", "The Er₂S₃ in the mixture lies 11 meV per atom below a measured form, which is in space group P2_1/m (COD 1526828).", "The relaxed crystal is itself among the listed phases, one from the Materials Project, and the Materials Project or the COD lists a sample in its space group.", "No lower state came from starting with parallel spins.", "Its Fermi level lies about 0.2 eV below a gap of about 1.1 eV, with 1 hole between them for every 15 atoms."]}, "run_times": {"relaxation_and_ground_state": ["The learned potential PET-OMat, first guess at the structure, which DFT may not use (15 atoms): 13 s on 4 vCPUs (AMD EPYC).", "Our DFT code, r²SCAN single point, 2 runs (15 atoms): 12 s (128 k-points, light settings) and 15 s (32 k-points, spin-polarised) on 4 vCPUs (AMD EPYC).", "Our DFT code, r²SCAN single point, 3 runs (15 atoms): from 7 s (128 k-points, spin-polarised, light settings) to 16 s (432 k-points) on 16 vCPUs (AMD EPYC), summing to 32 s.", "Our DFT code, r²SCAN relaxation (15 atoms, 128 k-points, 7 steps): 12 s on 16 vCPUs (AMD EPYC).", "Our DFT code, r²SCAN single point with band energies (15 atoms, 196 k-points, bands at 148 k-points): 16 s on 16 vCPUs (AMD EPYC).", "Together these used 19 vCPU-minutes."]}}